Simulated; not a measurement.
{"formula": "NaIn5S8", "space_group": "F-43m", "property": "electric field gradients and quadrupole couplings", "method": {"name": "r²SCAN", "program": "dft", "known_error": "In our tests on 74 crystals, 83 quadrupole couplings of various elements lay typically 10% from the measured ones, and within 25% four times in five, though small ones can be far off."}, "notes": ["The gradients are for atoms at rest. Vzz is the tensor's principal value of largest size. A coupling is the size of eQVzz/h, for the isotope's tabulated quadrupole moment Q (Stone, IAEA, INDC(NDS)-0833, 2021). A site's number counts its element's sites in the structure's order.", "Spin–orbit coupling is left out, which can move the gradients at and beside In. In our tests it moved some heavy elements' by next to nothing, and Bi's in Bi₂Se₃ by over half."], "caution": "Some of these results are doubtful; see the notes after them.", "structure": {"cell": {"a": 10.965}, "sites": [["Na", "4a", 0, 0, 0], ["In", "4c", 0.25, 0.25, 0.25], ["In", "16e", 0.6314, 0.6314, 0.6314], ["S", "16e", 0.384, 0.384, 0.384], ["S", "16e", 0.8652, 0.8652, 0.8652]], "relaxed_in": "r²SCAN", "starting_structure": "a calculated one from the Alexandria database"}, "values": {"sites": {"Na": {"Vzz_1e21_V_per_m2": 0.0}, "In1": {"Vzz_1e21_V_per_m2": 0.0}, "In2": {"Vzz_1e21_V_per_m2": 0.184, "asymmetry": 0.0, "Vzz_axis": "along ⟨111⟩", "isotope": "115In", "quadrupole_coupling_size_MHz": 3.44, "highest_NQR_line_MHz": 0.574}, "S1": {"Vzz_1e21_V_per_m2": 8.41, "asymmetry": 0.0, "isotope": "33S", "quadrupole_coupling_size_MHz": 14.1, "highest_NQR_line_MHz": 7.05}, "S2": {"Vzz_1e21_V_per_m2": -5.76, "asymmetry": 0.0, "isotope": "33S", "quadrupole_coupling_size_MHz": 9.67, "highest_NQR_line_MHz": 4.83}}}, "ground_state": {"method": "r²SCAN", "program": "dft", "energy_above_hull_meV_per_atom": 21, "magnetic_order": "none"}, "notes_on_the_results": {"notes": ["By Löwdin's projections, In2's p orbital along the axis of Vzz holds 0.50 electrons, and the two across it 0.51 each on average. These counts move charge from anions to cations, so they compare only between sites with like neighbours, and to about 0.03 electron. In our tests an imbalance of under 0.2 electron followed the gradient poorly.", "The remaining notes are on the crystal's structure and ground state.", "Learned potentials relaxed some other structures of this formula and put them higher, and DFT didn't calculate them, so one may still be lower.", "At its size, the gap in r²SCAN is typically 20 to 40% too narrow, by our tests, and can be under half the real one."]}, "run_times": {"this_property": ["r²SCAN single point with electric field gradients (14 atoms, 5×5×5 k-mesh): 8 s on 4 vCPUs (Intel Xeon).", "r²SCAN single point (14 atoms, 5×5×5 k-mesh): 16 s on 4 vCPUs (Intel Xeon).", "Together these used 96 vCPU-seconds."]}}